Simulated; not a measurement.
{"formula": "K2Li2CeS4", "space_group": "C2/m", "property": "orbital make-up of the electronic states", "method": {"name": "r²SCAN, with Löwdin's projections of the states", "program": "our DFT code", "known_error": "In our tests on 61 crystals, our DFT code and VASP agreed within 0.05 eV on a centre and 1 point on a share nine times in ten, but another choice of orbitals often changes a share by 10 to 60% of itself, and typically moves a centre by 0.1 eV, or by 0.3 for an early metal's d and 0.7 for a metal's p."}, "notes": ["Our DFT code projects the states on free atoms' orbitals, made orthogonal by Löwdin's method, and our own script averages over energy, so counts and shares are approximate.", "A shell's centre is the mean energy of the middle 80% of its filled states, over all its element's atoms, and its marks are the means around their 10% and 90% points. Its count includes its share of the bonds, so a formally empty shell has one too.", "Energies are from the valence-band top, and states are counted down to −12 eV, or −17 for K 3p, Ce 5d and S 3p. A shell may have gaps between its marks, so its centre is a mean and needn't be a level. Weight in a distant band can pull a mark far out, and the centre too.", "The shares of the highest filled and the lowest empty state are means over any states that are degenerate with them. Those within 0.3 eV can differ, since a flatter band nearby can outweigh that state.", "The rest of the states lies in shells that aren't named, such as most elements' outer s, or in no orbital, as between the atoms. Most metals' empty p shells aren't projected on, so their neighbours' counts and shares take in part of that weight.", "The d shell of Ce is wide enough to take in part of the neighbours' states, so its weight in the filled states can be too high.", "These states are calculated without spin–orbit coupling, which would split Ce 4f.", "The remaining notes are on the crystal's structure and ground state.", "r²SCAN leaves the 4f electron of trivalent Ce at the Fermi level, which can make an insulator a metal. A partly filled 4f shell has several states in r²SCAN, and a calculation can end in one that is up to 0.1 eV per atom above the lowest.", "The gap in r²SCAN is typically 20 to 30% too narrow, by our tests."], "caution": "The crystal's structure or ground state is in some doubt; see the notes after the results.", "structure": {"cell": {"a": 14.785, "b": 4.111, "c": 7.446, "beta": 110.44}, "sites": [["K", "4i", 0.1384, 0, 0.5623], ["Li", "4i", 0.3173, 0, 0.01], ["Ce", "2a", 0, 0, 0], ["S", "4i", 0.1963, 0, 0.1691], ["S", "4i", 0.4826, 0, 0.2323]], "relaxed_in": "r²SCAN", "starting_structure": "a calculated one from the Alexandria database"}, "values": {"filled_shells": {"K 3p": {"electrons_per_atom": 6.0, "centre_eV": -12.88, "lower_mark_eV": -13.0, "upper_mark_eV": -12.8}, "Ce 5d": {"electrons_per_atom": 2.2, "centre_eV": null, "lower_mark_eV": null, "upper_mark_eV": -1.0}, "Ce 4f": {"electrons_per_atom": 1.0, "centre_eV": -0.57, "lower_mark_eV": -1.4, "upper_mark_eV": -0.2}, "S 3p": {"electrons_per_atom": 4.9, "centre_eV": -1.13, "lower_mark_eV": -2.1, "upper_mark_eV": -0.3}}, "shares_within_0.3_eV_of_the_valence_band_top_percent": {"S 3p": 86, "Ce 4f": 10, "Ce 5d": 1, "the rest": 2}, "shares_within_0.3_eV_of_the_conduction_band_bottom_percent": {"Ce 4f": 97, "S 3p": 2, "the rest": 1}, "shares_of_the_highest_filled_state_percent": {"S 3p": 98, "the rest": 2}, "shares_of_the_lowest_empty_state_percent": {"Ce 4f": 100}}, "ground_state": {"method": "r²SCAN", "program": "our DFT code", "energy_above_hull_meV_per_atom": 7, "magnetic_order": "none"}, "notes_on_the_results": {"notes": ["Part of Ce 5d lies far down, among the s bands, which pull its lower mark down to −10.9 eV, and can pull its centre too, which comes out at −2.89 eV, so neither is given as a value.", "The highest energy at which K 3p holds most of the states is −12.76 eV, and the next band begins 1.30 eV above that.", "The remaining notes are on the crystal's structure and ground state.", "Its Ce comes out tetravalent, with no moment, which is doubtful in a compound without N, O, F or Cl: in our tests Ce was trivalent in all 30 such compounds that had a gap and a measured structure, though most of their formulas ask for that. So the real crystal, if it exists, may have moments on Ce, and then a narrower gap or none, whatever the method's usual error."]}, "run_times": {"this_property": ["Our DFT code, r²SCAN single point with density of states (9 atoms, 196 k-points, 1,568-point k-mesh for the density of states): 12 s on 16 vCPUs (AMD EPYC)."]}}